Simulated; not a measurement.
{"formula": "MgCo2(PO4)2", "space_group": "P2_1/c", "property": "lattice thermal conductivity", "of": {"temperature_K": 300}, "method": {"name": "the phonons' Boltzmann equation with three-phonon, four-phonon and isotope scattering but none by spins, and wave-like tunnelling between branches, on forces from r²SCAN+U", "program": "The DFT code, phono3py 4.13 and FourPhonon 1.3, with our own scripts for the force constants", "known_error": "In our test of r²SCAN near 300 K on 44 crystals that are bonded in three dimensions, it lay typically 13% above single crystals' measured values and 50% above polycrystals', and one in ten was off by a factor of 2. None of those was a metal or a magnet, or held hydrogen."}, "notes": ["The crystal is taken as perfectly ordered, and any mixing of its elements on one kind of site, as in a solid solution, would usually lower the conductivity, and greatly if their masses differ widely.", "The conductivity is a mean over directions, for the perfect lattice as it is at 0 K, whether or not that survives to this temperature.", "The force constants were fitted to the forces in 36 randomly displaced supercells, with Born charges found by perturbation theory with PBEsol+U, on the crystal as relaxed in that, with a U of 3.32 eV on Co.", "The forces are those of the antiferromagnetic state that was calculated, at 0 K. Heat that the spins carry is left out, and so is their scattering of phonons. That scattering would lower the lattice's part, above all where the spins are disordered. In our test at 300 K, MnF₂, MnO and MnTe, and NiO and Fe₂O₃ with a U, came out at 0.7 to 1.4 times their measured conductivities, but Cr₂O₃ at 3.4 times.", "The strongest bonds set the cubic forces' share, which says little of a loosely held atom.", "The carriers' medians are weighted by the heat that each mode carries, and that of the free path needn't be the product of the other two. These medians follow whichever modes still carry the heat, so more scattering can raise them.", "Branches are counted from the lowest at each wavevector.", "The phonons' mesh has 225 wavevectors, and a listed mode's share of the heat is that of all its equivalent wavevectors together. The modes nearest Γ also stand for the longer waves that the mesh misses, so their shares, and those of the lowest frequencies, depend on the mesh.", "Tunnelling between branches is in the conductivity, and is left out of the shares of the heat and of the medians.", "An element's sites are numbered in the order in which the structure lists them.", "The heat capacity and the diffusivity too are the vibrations' alone.", "Wavevectors q are in the reciprocal axes of the conventional cell.", "The remaining notes are on the crystal's structure and ground state.", "In our tests on oxides, the gap in r²SCAN with a U missed measured ones by 0.5 eV on average, and was about as often too wide as too narrow.", "r²SCAN+U can choose the wrong magnetic order, or give one to a crystal that really has none."], "structure": {"cell": {"a": 5.08, "b": 8.299, "c": 8.801, "beta": 120.46}, "sites": [["Mg", "2a", 0, 0, 0], ["Co", "4e", 0.0242, 0.1405, 0.6163], ["P", "4e", 0.3394, 0.6941, 0.3012], ["O", "4e", 0.1909, 0.6369, 0.7415], ["O", "4e", 0.196, 0.5791, 0.141], ["O", "4e", 0.2608, 0.6388, 0.4394], ["O", "4e", 0.3139, 0.1948, 0.1221]], "relaxed_in": "r²SCAN+U (U = 2.3 eV on Co)", "starting_structure": "a calculated one from the Materials Project"}, "values": {"conductivity_W_per_m_K": 4.7, "conductivity_by_axis_W_per_m_K": {"a": 5.7, "b": 3.5, "c": 5.6}, "principal_conductivities_W_per_m_K": [3.5, 4.4, 6.0], "isotopically_pure_conductivity_W_per_m_K": 4.7, "conductivity_in_100_nm_grains_W_per_m_K": 3.5, "conductivity_by_axis_within_one_100_nm_grain_W_per_m_K": {"a": 4.4, "b": 2.8, "c": 4.0}, "frequency_below_which_heat_is_carried_in_100_nm_grains_cm-1": {"50%": 79, "90%": 199}, "percent_of_heat_by_the_lowest_three_branches_in_100_nm_grains": 61, "lattice_thermal_diffusivity_mm2_per_s": 2.1, "isochoric_heat_capacity_MJ_per_m3_K": 2.25, "heat_carriers": {"median_free_path_nm": 22, "median_speed_km_per_s": 2.9, "median_lifetime_ps": 7.1, "percent_of_heat_capacity_that_carries_half_the_heat": 1.3}, "frequency_below_which_heat_is_carried_cm-1": {"50%": 68, "90%": 167}, "percent_of_heat_by_frequency_cm-1": {"0 to 25": 2, "25 to 50": 23, "50 to 75": 33, "75 to 100": 15, "100 to 125": 9, "125 to 150": 6, "150 to 175": 3, "175 to 200": 2, "200 to 225": 2, "225 to 250": 1, "over 250": 4}, "percent_of_heat_by_branch": {"1": 27, "2": 21, "3": 21, "4": 6, "5": 3, "6": 2, "7 to 78": 20}, "modes_that_carry_the_most_heat": [{"branch": 3, "at": "q = (1/9, 0, −1/5)", "equivalent_wavevectors": 2, "frequency_cm-1": 62, "speed_km_per_s": 6.9, "lifetime_ps": 15, "percent_of_heat": 3.4}, {"branch": 3, "at": "q = (0, 0, 1/5)", "equivalent_wavevectors": 2, "frequency_cm-1": 50, "speed_km_per_s": 5.7, "lifetime_ps": 22, "percent_of_heat": 3.4}, {"branch": 2, "at": "q = (0, 1/5, 1/5)", "equivalent_wavevectors": 4, "frequency_cm-1": 43, "speed_km_per_s": 3.4, "lifetime_ps": 21, "percent_of_heat": 2.0}, {"branch": 3, "at": "q = (1/9, 0, 0)", "equivalent_wavevectors": 2, "frequency_cm-1": 59, "speed_km_per_s": 6.8, "lifetime_ps": 9.3, "percent_of_heat": 2.0}, {"branch": 2, "at": "q = (1/9, 0, −1/5)", "equivalent_wavevectors": 2, "frequency_cm-1": 30, "speed_km_per_s": 3.2, "lifetime_ps": 40, "percent_of_heat": 2.0}, {"branch": 1, "at": "q = (1/9, 0, 0)", "equivalent_wavevectors": 2, "frequency_cm-1": 23, "speed_km_per_s": 2.4, "lifetime_ps": 70, "percent_of_heat": 1.9}, {"branch": 1, "at": "q = (0, 0, 1/5)", "equivalent_wavevectors": 2, "frequency_cm-1": 27, "speed_km_per_s": 3.2, "lifetime_ps": 36, "percent_of_heat": 1.8}, {"branch": 3, "at": "q = (1/9, 1/5, −1/5)", "equivalent_wavevectors": 4, "frequency_cm-1": 73, "speed_km_per_s": 5.2, "lifetime_ps": 7.8, "percent_of_heat": 1.8}], "heat_capacity_weighted_anharmonic_linewidth_percent_of_frequency": 1.8, "cubic_forces_at_classical_thermal_displacements_percent_of_harmonic": 14, "four_phonon_percent_of_heat_carrying_phonons_scattering": 11, "tunnelling_percent_of_conductivity": 7}, "ground_state": {"method": "r²SCAN+U", "program": "dft", "energy_above_hull_meV_per_atom": 0, "magnetic_order": "antiferromagnetic"}, "notes_on_the_results": {"notes": ["The direction of the lowest principal value lies along b.", "The conductivity would be 12% higher without four-phonon scattering, and unchanged in the relaxation-time approximation.", "Our own correction for the longest sound waves, which phono3py's mesh samples poorly, gives 14% of the conductivity.", "The grains' walls are taken to scatter every phonon. The conductivity in grains includes 0.34 W/(m K) of tunnelling, which was calculated again with the walls' scattering added to the modes' widths. The values by axis within one grain include tunnelling.", "Tunnelling isn't calculated again for the mean values without four-phonon scattering and with one isotope of each element, but is held at 0.34 W/(m K).", "By the fitted force constants, the lowest optical mode at Γ is 86 cm⁻¹, moving the atoms mostly along a, with 49% of its kinetic energy on O (25% on O4 and 19% on O3), 34% on Co and 11% on P; and the lowest mode of the waves that double the cell, at q = (1/2, 0, 0), is 43 cm⁻¹, moving the atoms mostly along c, with 41% of its kinetic energy on Co, 41% on O (17% on O2 and 16% on O3) and 15% on P. A mode can be low because its atoms are heavy, so these shares needn't show which atom is held most loosely.", "A separate calculation of its harmonic spectrum, by frozen waves, found no imaginary mode at its own wavevectors."]}, "run_times": {"this_property": ["Drawing of randomly displaced supercells: 4 s on 4 vCPUs (AMD EPYC).", "r²SCAN+U single point, 40 runs (spin-polarised): from 51 s (156 atoms, 2 k-points) to 3.2 min (208 atoms, 4 k-points) on 16 vCPUs (AMD EPYC), summing to 71 min.", "PBEsol+U single point, 3 runs (52 atoms, spin-polarised): from 12 s (16 k-points) to 32 s (72 k-points) on 16 vCPUs (AMD EPYC), summing to 57 s.", "PBEsol+U search for the lowest filling of the orbitals (52 atoms, 6 k-points, spin-polarised, light settings): 1.7 min on 4 vCPUs (AMD EPYC).", "PBEsol+U relaxation (52 atoms, 16 k-points, spin-polarised, 6 steps): 22 s on 16 vCPUs (AMD EPYC).", "PBEsol+U single point with band energies, 2 runs (52 atoms, 72 k-points, spin-polarised): 73 s (bands at 70 k-points) and 90 s (bands at 77 k-points) on 16 vCPUs (AMD EPYC).", "PBEsol+U DFPT permittivity and Born charges with their ground state (52 atoms, 16 k-points, further k-points of its own for the field's response, spin-polarised): 3.0 min on 16 vCPUs (AMD EPYC).", "phono3py and FourPhonon, phonon Boltzmann transport with three-phonon scattering and randomly sampled four-phonon processes, after a fit of force constants to given forces (26 atoms, 225 three-phonon q-points): 7.5 min on 16 vCPUs (AMD EPYC).", "Together these used 23 vCPU-hours."]}}